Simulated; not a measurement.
{"formula": "AgTa2Te4", "space_group": "Pm", "property": "relaxed structure and formation energy", "method": {"name": "r²SCAN+rVV10", "program": "dft"}, "notes": ["A learned potential took the relaxation's first steps, and DFT finished it. No distortion of lower symmetry was looked for, except any that an order of spins or orbitals brings, so the crystal may be unstable against one.", "The values with spin–orbit coupling rest on a further run, with no atom moved. All the others leave it out.", "The hull is built from a list of measured and predicted phases of these elements, in the same method. Most of those were relaxed by a learned potential and then loosely by DFT, which in a few left the potential's cell as it was.", "In our tests the cohesive energies of 22 transition metals missed by 0.4 eV per atom on average, and a compound carries its elements' errors in proportion.", "The states at the Fermi level are averaged over about 0.1 eV.", "A label such as Ta1 counts that element's sites, in the structure's order.", "The formation energy is relative to fcc Ag, bcc Ta and trigonal Te.", "Our list of phases has no other structure of this formula, so none was compared."], "structure": {"cell": {"a": 6.666, "b": 3.585, "c": 7.857, "beta": 106.95}, "sites": [["Ag", "1a", 0, 0, 0], ["Ta", "1a", 0.2698, 0, 0.4636], ["Ta", "1b", 0.6233, 0.5, 0.4456], ["Te", "1a", 0.4418, 0, 0.1758], ["Te", "1a", 0.9407, 0, 0.6458], ["Te", "1b", 0.4638, 0.5, 0.7323], ["Te", "1b", 0.948, 0.5, 0.2656]], "relaxed_in": "r²SCAN+rVV10", "before_relaxation": {"source": "a calculated one, made by putting other elements into a structure from the Materials Project or the Crystallography Open Database and relaxing it with the learned potential PET-OMat", "space_group": "Pm", "cell": {"a": 6.769, "b": 3.595, "c": 7.952, "beta": 106.79}, "sites": [["Ag", "1a", 0, 0, 0], ["Ta", "1a", 0.2599, 0, 0.4585], ["Ta", "1b", 0.6136, 0.5, 0.4438], ["Te", "1a", 0.4355, 0, 0.1749], ["Te", "1a", 0.9293, 0, 0.6428], ["Te", "1b", 0.4498, 0.5, 0.7261], ["Te", "1b", 0.9402, 0.5, 0.2658]]}}, "values": {"formation_energy_eV_per_atom": -0.342, "energy_above_hull_meV_per_atom": 24, "cohesive_energy_eV_per_atom": 4.61, "band_gap_eV": 0.0, "states_at_fermi_level_per_eV_per_atom": 0.39, "unenhanced_sommerfeld_coefficient_mJ_per_K2_per_mol_of_atoms": 0.91, "density_g_per_cm3": 9.06, "volume_Å3_per_atom": 25.66, "magnetic_order": "none", "formation_energy_with_spin_orbit_eV_per_atom": -0.34, "band_gap_with_spin_orbit_eV": 0.0, "states_at_fermi_level_with_spin_orbit_per_eV_per_atom": 0.36, "dimensions_of_bonding": 3, "is_polar": true, "nearest_neighbours_Å": {"Ag–Te": 2.69, "Ta–Te": 2.76}, "neighbours": {"Ag": "4 Te (1 at 2.69, 2 at 2.85 and 1 at 2.87 Å) [AgTe₄, with angles of 78, 89, 109 and 138°]", "Ta1": "6 Te at 2.78 to 2.95 Å, 4 Ta (2 at 3.00 and 2 at 3.59 Å) and 1 Ag at 3.56 Å [TaTe₆ octahedron, angles 74 to 114°]", "Ta2": "6 Te at 2.76 to 2.91 Å and 4 Ta (2 at 3.00 and 2 at 3.59 Å) [TaTe₆ octahedron, angles 74 to 116°]", "Te1": "3 Ta (2 at 2.77 and 1 at 2.82 Å) and 1 Ag at 2.87 Å", "Te2": "1 Ag at 2.69 Å and 3 Ta (2 at 2.87 and 1 at 2.95 Å)", "Te3": "3 Ta (1 at 2.76 and 2 at 2.78 Å)", "Te4": "2 Ag at 2.85 Å and 3 Ta (2 at 2.88 and 1 at 2.91 Å)"}, "shortest_distances_of_other_pairs_Å": {"Ag–Ag": 3.59}, "lowest_mixture_of_other_formulas": [{"formula": "TaTe2", "space_group": "C2/m", "share_of_atoms": 0.857, "formation_energy_eV_per_atom": -0.428, "structure_is_from": "the Materials Project"}, {"formula": "Ag", "share_of_atoms": 0.143}], "energy_above_that_mixture_meV_per_atom": 24}, "notes_on_the_results": {"notes": ["Through its 4 Te, Ag shares a face with 1 Ta, and corners with 2 Ag (Ag–Te–Ag 78°) and 9 Ta. Through its 6 Te, Ta1 shares a face with 1 Ag, edges with 6 Ta, and corners with 3 Ag. Through its 6 Te, Ta2 shares edges with 6 Ta, and corners with 6 Ag.", "No lower state came from starting with parallel or opposed spins."], "on_the_method": {"known_error": "On compounds with a large volume per atom in our tests, it missed measured formation enthalpies by 0.06 eV per atom and volumes by 1.7% on average. Its competing phases and elements may have used any of our builds. Put on one zero, their energies agreed within 0.13 meV per atom in nine of ten, but about one magnetic run in fifty ended in another state."}}, "run_times": {"relaxation_and_ground_state": ["The learned potential PET-MAD, first guess at the structure, which DFT may not use (7 atoms): 10 s on 4 vCPUs (AMD EPYC).", "r²SCAN+rVV10 single point, 5 runs (7 atoms): from 14 s (168 k-points, light settings) to 17 s (200 k-points, light settings) on 4 vCPUs (AMD EPYC), summing to 79 s.", "r²SCAN+rVV10 single point, 9 runs: from 9 s (7 atoms, 168 k-points, spin-polarised, light settings) to 23 s (14 atoms, 96 k-points, spin-polarised, light settings) on 16 vCPUs (AMD EPYC), summing to 2.2 min.", "r²SCAN+rVV10 relaxation (7 atoms, 200 k-points, 7 steps): 21 s on 16 vCPUs (AMD EPYC).", "r²SCAN+rVV10 single point with band energies (7 atoms, 240 k-points, bands at 338 k-points): 15 s on 16 vCPUs (AMD EPYC).", "r²SCAN+rVV10 single point with density of states (7 atoms, 120 k-points, 960-point k-mesh for the density of states): 16 s on 16 vCPUs (AMD EPYC).", "r²SCAN+rVV10+SOC single point with density of states (7 atoms, 120 k-points, 960-point k-mesh for the density of states): 52 s on 16 vCPUs (AMD EPYC).", "Together these used 69 vCPU-minutes."]}}